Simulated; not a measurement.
{"formula": "Lu3CuO6", "space_group": "P-1", "property": "effective masses", "method": {"name": "r²SCAN without spin–orbit coupling or phonons, as the bare bands' conductivity masses, averaged over each edge's carriers at 300 K", "program": "The DFT code and BoltzTraP2 26.3.1", "known_error": "We have no test on the edges of a gap that may lie between d levels, whose masses depend strongly on the functional."}, "notes": ["A carrier's mass is the harmonic mean over directions.", "The distance to the next band is the least at one k-point, among the states within 0.1 eV of the edge.", "r²SCAN puts lutetium's filled 4f level too high, so it may form the valence top here or mix into it, where a real crystal's doesn't.", "Values are capped at 50 mₑ. A heavier mass is only rough, and the interpolation's noise can make it far too light.", "Coordinates of k are in the reciprocal axes of the conventional cell.", "The remaining notes are on the crystal's structure and ground state.", "In our tests on oxides and fluorides of Cu or Ag that is beyond divalent, the gap in r²SCAN was typically 45 to 65% narrower than HSE06's, which may itself be too wide."], "caution": "Some of these results are doubtful; see the notes after them.", "values": {"electron_mass_mₑ": 1.9, "electron_masses_by_direction_mₑ": {"at 12° from b": 0.98, "at 14° from c": 2.3, "at 10° from the normal to the bc plane": 7.5}, "electron_density_of_states_mass_mₑ": 2.5, "effective_density_of_conduction_states_at_300_K_per_cm3": 9.7e+19, "conduction_bottom_at": "zone-boundary point k = (0, 0.5, 0)", "distance_to_the_next_conduction_band_eV": 4.73, "hole_mass_mₑ": 1.5, "hole_masses_by_direction_mₑ": {"at 3° from b": 0.57, "at 5° from a": 5.4, "normal to the ab plane": "over 50"}, "hole_density_of_states_mass_mₑ": 3.9, "effective_density_of_valence_states_at_300_K_per_cm3": 1.9e+20, "valence_top_at": "Γ", "distance_to_the_next_valence_band_eV": 0.35}, "structure": {"cell": {"a": 3.459, "b": 5.314, "c": 6.786, "alpha": 90.28, "beta": 102.15, "gamma": 91.86}, "sites": [["Lu", "1a", 0, 0, 0], ["Lu", "2i", 0.3912, 0.4658, 0.7313], ["Cu", "1b", 0, 0, 0.5], ["O", "2i", 0.1253, 0.8111, 0.2967], ["O", "2i", 0.1551, 0.3019, 0.3939], ["O", "2i", 0.4742, 0.7417, 0.9729]], "relaxed_in": "r²SCAN", "starting_structure": "a calculated one, made by putting other elements into a structure from the Materials Project or the Crystallography Open Database and relaxing it with the learned potential PET-OMat"}, "ground_state": {"method": "r²SCAN", "program": "dft", "energy_above_hull_meV_per_atom": 25, "magnetic_order": "none"}, "notes_on_the_results": {"notes": ["Holes, whose edge lies at Γ: 0.57 mₑ at 3° from b, 5.37 at 5° from a and 83 normal to the ab plane, with a harmonic mean of 1.53. Their density-of-states mass, with all bands and valleys, is 3.87 mₑ. At the edge's own wavevector, the next band lies 0.47 eV lower. Among the states within 0.1 eV of the edge, that vertical distance falls to about 0.35 eV.", "The gap of these bands, 0.64 eV, is well under HSE06's with spin–orbit coupling, 1.82, but HSE06 can overstate the gaps of such compounds, so either may be the nearer."]}, "run_times": {"this_property": ["r²SCAN single point with band energies, 5 runs (10 atoms, 192 k-points): from 8 s (bands at 202 k-points) to 17 s (bands at 264 k-points) on 16 vCPUs (AMD EPYC), summing to 59 s.", "BoltzTraP2, band interpolation and Boltzmann transport (10 atoms, 3 bands, 733 irreducible k-points): 14 s on 4 vCPUs (AMD EPYC).", "Together these used 17 vCPU-minutes."]}}